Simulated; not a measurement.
{"what": "The least recoil energy that knocks MoN off a surface, as in sputtering and in the ion step of plasma atomic layer etching", "surface": "bare Mo(110), then modified (added N: 6 in the cell, or 7.2 per nm²)", "kick": "It's given to the group MoN, led by its Mo, with ligands that it shared with its neighbours, along the outward normal. All its atoms get the same velocity, whereas a real collision usually hits one. Of a recoil of the Mo alone, only 87% would be the motion of the group as a whole, so its threshold could be quite different.", "series": "Other records change the material, its ending, the modifier, its coverage, the kicked atoms or the angle.", "method": "Born–Oppenheimer molecular dynamics in plane-wave PAW DFT, with r²SCAN in VASP, a cutoff of 400 eV and no dipole correction. It has a shifted 2×2 mesh, Gaussian smearing of 0.2 eV, whose free energy it follows, and the PAW files Mo and N.", "search": "The kicked atoms are given one common velocity, and the rest start still, at 0 K. Velocity Verlet moves them on VASP's forces, with no thermostat and a time step that keeps each move under about 0.1 Å. As bonds stretch, the electrons are solved again from spin-polarised starts, and a lower state is taken. A trial near the threshold then goes back to about where that state became the lower. The energy that it still gains is added to the outward motion of the kicked atoms and their ligands. A trial ends once the leading atom has turned back, or has come clear, with whatever it carries, by 2.5 Å more than the covalent radii's sum and at least 4 Å, or by 0.8 Å less once it's over the whole slab and pulled by under 0.2 eV/Å. One that does neither in 1.6 ps or 700 steps, or that nears the slab's next image, counts as not leaving. One that is clear counts as leaving if it has energy to spare. That is its kinetic energy along the normal, less the binding that remains and the numerical drift of the total energy, of which a hot molecule, or one with atoms that weren't kicked, is charged only its rise's share. The binding comes from the slab and the fragment calculated apart, each neutral and as it stands. Kicks are tried until one that takes it off and one that doesn't lie within 6%. That assumes that a stronger kick never does less, which can fail where the atom runs into others or can take them with it. Where that seemed likely, a weaker kick was tried too.", "limits": "This is one site and one direction, and counts only the first flight. What leaves is taken to be neutral, and the electrons stay in their lowest state that was found. Their total spin is free to change, which a real flight may be too quick for, and would then cost more. There are no vibrations, which would spread the threshold, and no spin–orbit coupling, which would lower it for a heavy open-shell atom. It isn't the ion energy at which sputtering begins, since an ion passes on only part of its energy, and that has to be turned outwards.", "check_against_measurements": "Three thresholds in r²SCAN were checked against electron-beam damage. A threshold's largest part is the energy to free an atom, which was checked by 24 elements' cohesive energies, without zero-point or spin–orbit terms. In r²SCAN those are a mean of 0.36 eV (6%) off, and the differences between elements 0.51 eV (25%), of which 94% have the right sign. The three thresholds meet the marks that were set beforehand, but those differences miss theirs, of 20%, so a comparison between elemental solids is rough. Mo's own cohesive energy is 5.70 eV, 16.5% under the measured one (Kittel, 2005). Its bonds to other elements weren't checked.", "slab": "Mo₆₀N₆, over 84 Å². The slab was cut from the bulk crystal, with 5 atomic layers. The lowest 2 are held at the bulk's places. The modified layer is the lowest, in r²SCAN+rVV10 in our DFT code, of those that learned potentials proposed after 9,904 trial structures. A plasma leaves a layer that is less ordered, and often thicker. Its lattice is r²SCAN+rVV10's, from our DFT code. Its free atoms were relaxed in r²SCAN in VASP, to a largest force of 0.04 eV/Å.", "threshold_in_r²SCAN": {"eV": 16.0, "between_eV": [15.98, 16.71], "found": "where the spare energy vanishes, by interpolation", "the_Mo_leaves_just_above_it_as": "Mo"}, "the_kicked_atoms": {"about": "In r²SCAN, before the kick. Bonds are judged by distance, up to 1.25 times the covalent radii's sum, but none is counted between a compound's cations, and only one for an H on a non-metal. Bader's charges scatter by about 0.1 e between like atoms.", "kicked_mass_Da": 110.0, "depth_of_the_Mo_under_the_highest_atom_Å": 1.01, "bonds_to_the_rest_Å": {"Mo–Mo": [2.6, 2.77, 2.86, 2.87, 2.88, 2.96, 3.0, 3.02, 3.2, 3.27], "Mo–N": [1.97], "N–Mo": [1.97, 1.99]}, "bonds_within_the_group_Å": {"Mo–N": [1.94]}, "in_the_way": "Going straight, a kicked Mo would pass 1.70 Å from N 60. They're 1.97 Å apart at rest, and their covalent radii sum to 2.25. So it probably has to squeeze past, and the threshold may not be a measure of its bonds alone.", "Bader_charges_e": {"the_kicked_Mo": 0.72, "the_whole_group": -0.37, "mean_of_the_atoms_that_hold_it": {"Mo": 0.28, "N": -1.09}}}, "frozen_removal_energy": {"about": "The energy to take the kicked atoms far away with every atom frozen, theirs and the slab's, as single points on the r²SCAN structure. The slab and the free atoms are each neutral, and each the lowest that a few starting spins led to. The other methods start from r²SCAN's electronic states, and only rVV10 has long-range dispersion. Nothing relaxes, so it's more than a desorption energy.", "eV": {"r²SCAN": 11.72, "r²SCAN+rVV10": 12.21, "PBEsol": 12.94, "RPBE": 10.4}, "the_methods": "agree that it costs energy", "spread_eV": 2.54, "spread_%_of_r²SCAN's": 21.7, "moments_in_r²SCAN_μB": {"free MoN": 3, "the slab that is left": 0.0}}, "trials_in_r²SCAN": [{"kick_eV": 15.29, "outcome": "the Mo turned back", "after_fs": 258, "steps_calculated": 113, "highest_rise_of_the_group's_centre_Å": 4.88, "gained_by_changes_of_spin_state_eV": 0.01, "drift_of_the_total_energy_%_of_the_kick": -0.1}, {"kick_eV": 15.98, "outcome": "Mo comes clear, but would fall back", "kicked_atoms_that_the_Mo_left_behind": ["N"], "after_fs": 312, "steps_calculated": 139, "highest_rise_of_the_group's_centre_Å": 6.03, "kinetic_energy_along_the_normal_eV": 0.09, "binding_that_remains_eV": 0.15, "spare_eV": -0.07, "gained_by_changes_of_spin_state_eV": 0.01, "drift_of_the_total_energy_%_of_the_kick": 0.1}, {"kick_eV": 16.71, "outcome": "Mo leaves", "kicked_atoms_that_the_Mo_left_behind": ["N"], "after_fs": 170, "steps_calculated": 82, "highest_rise_of_the_group's_centre_Å": 5.33, "kinetic_energy_along_the_normal_eV": 2.51, "binding_that_remains_eV": 0.12, "spare_eV": 2.35, "gained_by_changes_of_spin_state_eV": 0.01, "drift_of_the_total_energy_%_of_the_kick": 0.2}], "the_slowest_flight_that_left": {"about": "In r²SCAN, after the kick of 16.71 eV. The rise, the kinetic energy and the pull are along the normal, for the centre of mass of the kicked atoms with any ligands that hung on them, less any that have broken away. Their moment is that within the PAW spheres, which hold only part of it.", "columns": ["fs", "rise_Å", "kinetic_energy_eV", "the_cell's_potential_energy_eV", "pull_back_eV_per_Å", "moment_μB"], "rows": [[9.68, 0.51, 14.91, 1.58, 5.72, 0.0], [20.18, 1.02, 11.96, 3.35, 5.51, 0.0], [31.38, 1.51, 9.58, 5.1, 4.54, 1.33], [45.46, 2.04, 7.05, 6.29, 4.86, 2.5], [60.74, 2.54, 5.19, 7.1, -0.07, 3.94], [76.95, 3.06, 6.6, 7.73, 0.69, 4.1], [92.17, 3.55, 4.99, 9.48, 4.11, 3.83], [111.72, 4.06, 2.96, 10.81, 3.89, 4.09], [132.5, 4.53, 4.18, 10.78, -2.71, 4.48], [151.83, 5.0, 2.37, 12.13, 5.17, 3.95]], "hardest_pull_eV_per_Å": 5.97, "at_a_rise_of_Å": 0.69, "as_Mo_comes_clear": {"angle_from_the_normal_deg": 23, "kinetic_energy_of_its_sideways_motion_eV": 0.44, "kinetic_energy_of_the_slab_eV": 1.77, "largest_move_of_an_atom_of_the_slab_Å": 1.48}}, "tests_of_the_method": {"The frozen removal energy in r²SCAN on a shifted 4×4 mesh": {"eV": 11.74, "difference_eV": 0.02, "difference_%": 0.2}}, "structure": {"about": "In Å, with atoms counted from 0.", "cell": [[10.428, 0.0, 0.0], [-3.792, 8.044, 0.0], [0.0, 0.0, 24.0]], "symbols": ["Mo", "Mo", "Mo", "Mo", "Mo", "Mo", "Mo", "Mo", "Mo", "Mo", "Mo", "Mo", "Mo", "Mo", "Mo", "Mo", "Mo", "Mo", "Mo", "Mo", "Mo", "Mo", "Mo", "Mo", "Mo", "Mo", "Mo", "Mo", "Mo", "Mo", "Mo", "Mo", "Mo", "Mo", "Mo", "Mo", "Mo", "Mo", "Mo", "Mo", "Mo", "Mo", "Mo", "Mo", "Mo", "Mo", "Mo", "Mo", "Mo", "Mo", "Mo", "Mo", "Mo", "Mo", "Mo", "Mo", "Mo", "Mo", "Mo", "Mo", "N", "N", "N", "N", "N", "N"], "positions": [[-0.474, 4.692, 2.0], [0.0, 7.373, 2.0], [1.422, 0.67, 2.0], [1.896, 3.352, 2.0], [2.37, 6.033, 2.0], [4.266, 2.011, 2.0], [4.74, 4.692, 2.0], [5.214, 7.373, 2.0], [6.636, 0.67, 2.0], [7.11, 3.352, 2.0], [-2.844, 6.033, 2.0], [-0.948, 2.011, 2.0], [0.948, 5.362, 4.223], [5.214, 0.0, 4.223], [2.844, 1.341, 4.223], [3.318, 4.022, 4.223], [3.792, 6.703, 4.223], [5.688, 2.681, 4.223], [6.162, 5.362, 4.223], [0.0, 0.0, 4.223], [8.058, 1.341, 4.223], [-1.896, 4.022, 4.223], [-1.422, 6.703, 4.223], [0.474, 2.681, 4.223], [2.366, 6.027, 6.452], [6.646, 0.656, 6.441], [4.274, 2.011, 6.452], [4.735, 4.703, 6.444], [5.211, 7.367, 6.461], [7.111, 3.35, 6.463], [-2.837, 6.016, 6.439], [1.408, 0.668, 6.447], [-0.954, 2.019, 6.441], [-0.471, 4.686, 6.45], [-0.004, 7.386, 6.423], [1.894, 3.362, 6.433], [3.767, 6.668, 8.665], [8.068, 1.327, 8.741], [5.702, 2.694, 8.594], [6.172, 5.346, 8.749], [-0.013, -0.005, 8.595], [-1.852, 4.021, 8.666], [-1.435, 6.701, 8.7], [2.838, 1.357, 8.605], [0.472, 2.663, 8.724], [0.934, 5.389, 8.617], [5.232, 0.008, 8.71], [3.34, 4.017, 8.723], [4.929, 7.178, 10.933], [-0.839, 1.69, 10.983], [7.44, 3.445, 10.927], [-2.938, 6.163, 10.778], [1.567, 0.734, 10.919], [-0.393, 4.68, 11.05], [-0.011, 7.412, 10.749], [4.117, 1.941, 10.911], [1.861, 3.413, 10.755], [2.322, 5.945, 11.041], [6.614, 0.832, 10.771], [4.906, 4.4, 10.986], [0.626, 6.044, 12.044], [-1.358, 3.303, 12.017], [3.999, 5.833, 12.018], [5.804, 2.644, 11.705], [-0.051, -0.113, 11.712], [2.542, 1.98, 12.062]], "held_atoms": [0, 1, 2, 3, 4, 5, 6, 7, 8, 9, 10, 11, 12, 13, 14, 15, 16, 17, 18, 19, 20, 21, 22, 23], "kicked_atoms": [53, 61], "direction_of_the_kick": [0, 0, 1], "moves_of_over_0.2_Å_by_the_end_of_the_trial_at_16.71_eV": {"Mo 41": [0.05, 0.01, 0.28], "Mo 46": [-0.04, -0.07, 0.19], "Mo 47": [-0.1, 0.04, 0.17], "Mo 48": [0.35, 0.17, 0.13], "Mo 49": [-0.07, 0.28, 0.03], "Mo 50": [0.44, 0.19, 0.84], "Mo 51": [0.19, 0.06, 0.27], "Mo 53": [-0.72, -0.92, 5.95], "Mo 54": [-0.16, -0.37, 0.09], "Mo 56": [-0.54, 0.12, 0.19], "Mo 57": [0.28, 0.25, 0.02], "Mo 59": [0.16, 0.13, -0.14], "N 60": [0.24, -0.34, -0.16], "N 61": [-0.65, 0.72, 1.11], "N 62": [0.31, 0.07, 0.01], "N 63": [0.24, 0.08, -0.54], "N 64": [0.16, 0.08, 0.47], "N 65": [-0.13, 0.29, -0.14]}}, "run_times": ["r²SCAN relaxation in VASP (66 atoms): 1,355 s on 32 vCPUs (Intel Xeon).", "single point in VASP (r²SCAN), 6 runs (64 to 66 atoms): 261 to 1,258 s each on 32 vCPUs (AMD EPYC, Intel Xeon).", "single points of a free atom or molecule in VASP, in several spin states (r²SCAN), 2 runs (1 to 2 atoms): 260 to 286 s each on 16 vCPUs (AMD EPYC, Intel Xeon).", "a leg of a r²SCAN trajectory in VASP, 13 runs (66 atoms): 3,771 to 9,220 s each on 32 vCPUs (AMD EPYC, Intel Xeon).", "single points in VASP (r²SCAN, r²SCAN+rVV10, PBEsol, RPBE), 2 runs (64 to 66 atoms): 434 to 693 s each on 32 vCPUs (AMD EPYC).", "single points of a free atom or molecule in VASP, in several spin states (r²SCAN, r²SCAN+rVV10, PBEsol, RPBE) (2 atoms): 299 s on 16 vCPUs (AMD EPYC).", "r²SCAN single point in VASP, with Bader's charges by critic2 (66 atoms): 424 s on 32 vCPUs (AMD EPYC)."]}